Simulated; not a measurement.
{"property": "binding of a point defect to a dislocation", "host": "AlSb", "host_structure": "zinc-blende", "dislocation": "90° Shockley partial", "burgers_vector": "1/6⟨112⟩, 2.52 Å long", "line": "⟨110⟩", "glide_plane": "{111}", "core": "Al core", "form": "glide set, with the double-period reconstruction", "defect": "Si in place of Al", "series": ["Substitutes for Al, and its vacancy, at the 90° Shockley partial (Al core; double period) in AlSb, by defect", "Si in place of Al at the dislocations of AlSb, by dislocation"], "definition": "The defect's energy in the perfect crystal less that at its best place found at the core, each over the same cell without it, so that a positive value means attraction. The defect is defined by the atoms added and removed, and may take any shape. The main value has the Fermi level at the middle of each method's own gap, and on each side the charge that HSE06 makes stable there, among those found. The cores' own bands keep their filling.", "cell": "A periodic cell of 576 atoms, 17.5 Å long along the line, has two straight dislocations of opposite sign, joined by a ribbon of intrinsic stacking fault. Each lies 21 Å from the nearest other, and the cell was strained to cancel its mean stress, except along the line. The two cores are chemically unlike, and can carry opposite charges, which shifts each one's electrostatic potential. One dislocation takes the defect.", "method": "Plane-wave PAW DFT in our DFT code, at 0 K, with no vibrations or spin–orbit coupling. Every run has a cutoff of 330 eV (the middle of its fade, and below the program's default for many elements), with our DFT code's larger frozen core for Sb, and Gaussian smearing of 0.01 eV. r²SCAN relaxed the structures, at its own lattice. The values in HSE06 and a dielectric-dependent r²SCAN hybrid (9.7% exact exchange, which is 1/ε∞ in r²SCAN) are single points on those. Each supercell's energy follows our DFT code's search for lower electronic states, magnetic ones included. The reference is a perfect supercell of 576 atoms with the same length along the line. Forces are under 0.02 eV/Å, at the k-point (¼, ¼, ¼). Charged cells have Kumagai and Oba's correction, with r²SCAN's static permittivity (a mean of 11.6), and the two cells are aligned by the potential at the atoms farthest from the cores. A charge counts only where our own test finds its carriers bound to the defect, and not spread through the cell or along a core. A carrier that only a hybrid's own relaxation would trap is missed.", "search": "At the core the learned potential PET-MAD made 64 relaxations, from unlike sites and from random leaps. At each charge of the main search another learned potential relaxed 44 starts. DFT relaxed 22 structures: the lowest of those and some sites picked for their strain or bonding, and at other charges its own lowest and some with a bond opened. The perfect crystal was searched likewise, with 9 in DFT.", "known_errors": "This kind of calculation missed its small check against measurements. In Si, r²SCAN binds neutral O 44% and neutral B 90% more strongly than measured, and neutral Au 53% more weakly, though measurements average over sites. A weaker check of sites, mostly against images of nitride alloys, passed with 9 of 10: in eight cases in GaN, AlN and diamond (four from one experiment) r²SCAN puts the solute on the observed side of the core, as its size alone would, and in GaN it picks the dislocation that gathers more Al, but not the one that gathers more Mg. Binding energies in other hosts, and the charge levels, are unchecked. In 15 repeats, a cell with 1.8 times the atoms changed r²SCAN's binding by 0.025 eV (3%) on average, and by up to 0.08 eV (20%) for a charged dopant in GaAs. In 5, a longer line changed it by 0.016 eV (1%) on average. In 29 random cases, two searches from different seeds, one twice as wide and neither with exchanges of atoms, gave main values within 0.05 eV in 25. For a vacancy and an interstitial in SiC they differed by 0.6 and 0.7 eV (19 and 66%). In 6 cases the energy at some charge differed by over 0.1 eV, so the other charges and the levels are less sure. On 67 bindings in 14 semiconductors, r²SCAN in VASP differed by 0.024 eV (2%) on average, and at most by 0.18 eV (43%), for Cu in InP. That leaves out five in which VASP ended in another spin state, and those in which it gave no value. In 58 tests of r²SCAN, PBEsol and RPBE on small cells, these settings gave forces within 0.5% of those at 600 eV with the default cores.", "doubts": ["A charged defect's binding here includes the electrostatic potential of a charged line, which depends on the distance to the other core, and in a real crystal on its screening."], "charge": {"at_the_core": 1, "in_the_perfect_crystal": 1}, "binding_energy_eV": {"r²SCAN": 0.93, "HSE06": 0.91, "dielectric-dependent r²SCAN hybrid": 0.96}, "agreement": "All find attraction. They span 0.05 eV, or 5% of their mean size.", "by_charge": {"+3": {"r²SCAN at the core": "1 Al + 3 Sb at 2.57–2.69 Å, 0.0 μB, but not stable while the clean core is neutral, so the core itself may hold these carriers", "r²SCAN in the perfect crystal": "not calculated"}, "+2": {"r²SCAN at the core": "1 Al + 3 Sb at 2.55–2.67 Å, 1.0 μB, but not stable while the clean core is neutral, so the core itself may hold these carriers", "r²SCAN in the perfect crystal": "not calculated"}, "+1": {"r²SCAN at the core": "1 Al + 3 Sb at 2.56–2.67 Å, 0.0 μB", "r²SCAN in the perfect crystal": "4 Sb at 2.63 Å, 0.0 μB", "binding_eV": {"r²SCAN": 0.93, "HSE06": 0.91}}, "0": {"r²SCAN at the core": "changes the other dislocation's bonds, probably by passing carriers to it", "r²SCAN in the perfect crystal": "4 Sb at 2.68–2.69 Å, 1.0 μB"}, "−1": {"r²SCAN at the core": "changes the other dislocation's bonds, probably by passing carriers to it", "r²SCAN in the perfect crystal": "3 Sb + 3 Al at 2.64–3.14 Å, 0.0 μB"}, "−3": {"r²SCAN at the core": "not calculated", "r²SCAN in the perfect crystal": "leaves electrons in a band"}}, "charge_levels": {"about": "Transitions between the charges that count, in eV above the perfect crystal's valence edge, so with no shallow, hydrogen-like ones. HSE06 has only the charges that r²SCAN makes stable, or nearly so, in or near its gap, at the core or in the crystal. The core's are given only within the window in which the clean core stays neutral, as judged by the clean array's bands and by opening a bond to trap two carriers.", "r²SCAN": {"crystal's_gap": 1.52, "in_the_perfect_crystal": {"+1/0": 1.23, "0/−1": 1.39}, "window": [0.31, 0.85], "at_the_core": "none found", "binding_eV_with_the_Fermi_level_at_the_window's_ends": [0.93, 0.93]}, "HSE06": {"crystal's_gap": 1.79, "in_the_perfect_crystal": {"+1/0": 1.47, "0/−1": 1.53}, "window": [0.37, 1.15], "at_the_core": "none found", "binding_eV_with_the_Fermi_level_at_the_window's_ends": [0.91, 0.91]}}, "by_place": {"about": "r²SCAN's binding at each unlike place that it relaxed, with the charge +1 there and in the perfect crystal.", "columns": ["x from the core's middle (Å)", "y", "the clean site's volume (% over the crystal's)", "nearest atoms", "binding (eV)"], "rows": [[-0.8, 0.4, -2.8, "1 Al + 3 Sb at 2.56–2.67 Å", 0.93], [3.2, 0.4, 1.4, "1 Al + 3 Sb at 2.58–2.69 Å", 0.92], [-3.2, 0.4, 0.2, "1 Al + 3 Sb at 2.57–2.69 Å", 0.91], [2.4, 3.8, -5.2, "4 Sb at 2.58–2.62 Å", 0.55], [-0.2, -3.4, 5.9, "4 Sb at 2.64–2.72 Å", 0.05], [10.1, -10.6, 0.0, "4 Sb at 2.62–2.63 Å", 0.01, "between the dislocations"]]}, "structures_in_r²SCAN": {"about": "Of the main states. Atoms are given in Å from the guest, with z along the line, and at the core y normal to {111}. The crystal's nearest neighbours are 2.68 Å apart. A Löwdin charge depends on its basis, and suits only a comparison of the two places.", "clean_core": {"period_ang": 8.74, "in_8.74_ang_of_line": {"rings_of_3_4_5_or_7_atoms": {"5": 4, "7": 8}, "atoms_without_their_four_usual_neighbours": {"Al bonded to 1 Al and 3 Sb": 4}}, "shortest_and_longest_bonds_ang": {"Al–Sb": [2.62, 2.8], "Al–Al": [2.6, 2.6]}, "least_and_greatest_bond_angle_deg": [91, 136]}, "at_the_core": {"ang_from_the_core's_middle": 0.9, "side": "level with its middle", "clean_site's_Voronoi_volume_percent_over_the_crystal's": -2.8, "clean_site's_neighbours": {"Al": 1, "Sb": 3}, "electron's_potential_energy_at_the_clean_site_over_the_far_atoms'_eV": 0.82, "nearest_atoms": "1 Al + 3 Sb at 2.56–2.67 Å", "ang_off_its_site": 0.06, "host_atoms_that_moved_over_0.3_bonds": 0, "Lowdin_charge_e": -0.02, "moment_added_to_the_cell_muB": 0.0, "charge_correction_eV": 0.06, "atoms": ["Si 0.00 0.00 0.00", "Al -2.33 0.00 -1.06", "Sb 1.55 -1.07 -1.80", "Sb 0.72 2.46 0.59", "Sb -0.04 -1.10 2.43", "Al -0.43 3.45 -1.59", "Al -2.53 -0.24 2.99", "Sb -3.77 -1.16 0.84", "Al 0.96 -3.71 -1.52", "Sb -2.91 2.57 -1.44", "Al 4.10 -0.26 -1.37", "Al -0.43 3.38 2.83", "Al 1.59 -0.02 4.30", "Sb 0.78 2.50 -3.77", "Al 1.54 -0.01 -4.40", "Al 3.26 3.30 0.70", "Al 0.64 -3.74 2.78", "Sb -2.88 2.43 2.92"]}, "in_the_perfect_crystal": {"nearest_atoms": "4 Sb at 2.63 Å", "ang_off_its_site": 0.0, "host_atoms_that_moved_over_0.3_bonds": 0, "Lowdin_charge_e": 0.06, "moment_added_to_the_cell_muB": 0.0, "charge_correction_eV": 0.06, "atoms": ["Si 0.00 0.00 0.00", "Sb -2.48 -0.88 0.00", "Sb 0.00 2.63 0.00", "Sb 1.24 -0.88 2.15", "Sb 1.24 -0.88 -2.15", "Al -1.28 3.55 -2.21", "Al -1.28 3.55 2.21", "Al -3.77 0.02 2.21", "Al -3.77 0.02 -2.21", "Al 1.25 -3.59 2.16", "Al 3.80 0.02 2.16", "Al 3.80 0.02 -2.16", "Al 1.25 -3.59 -2.16", "Al 2.55 3.55 0.00", "Al -2.50 -3.59 0.00", "Al -0.03 0.02 4.37", "Al -0.03 0.02 -4.37"]}}, "run_times": ["r²SCAN relaxation of the host alone in the dipole's cell, with a search for lower electronic states, in our DFT code (576 atoms): 659 s on 32 vCPUs (AMD EPYC).", "a search of a defect's sites and shapes, with the learned potential PET-MAD, 2 runs (576 atoms): 238 to 251 s each on 16 vCPUs (AMD EPYC, AMD EPYC 9755).", "r²SCAN relaxation of the defect in the dipole's cell, with a search for lower electronic states, in our DFT code, 22 runs (576 atoms): 34 to 238 s each on one H100.", "relaxations with a learned potential, and not DFT, 9 runs (576 atoms): 2 to 8 s each on one shared H100.", "HSE06 single point of the defect in the dipole's cell, with a search for lower electronic states, in our DFT code, 3 runs (576 atoms): 63 to 322 s each on one H100.", "HSE06 single point of the host alone in the dipole's cell, with a search for lower electronic states, in our DFT code (576 atoms): 63 s on one H100.", "r²SCAN relaxation of carriers that the clean core traps, in the dipole's cell, with a search for lower electronic states, in our DFT code, 2 runs (576 atoms): 35 to 84 s each on one H100.", "HSE06 single point of carriers that the clean core traps, in the dipole's cell, with a search for lower electronic states, in our DFT code (576 atoms): 69 s on one H100.", "dielectric-dependent r²SCAN hybrid single point of the defect in the dipole's cell, with a search for lower electronic states, in our DFT code (576 atoms): 90 s on one H100.", "dielectric-dependent r²SCAN hybrid single point of the host alone in the dipole's cell, with a search for lower electronic states, in our DFT code (576 atoms): 90 s on one H100.", "r²SCAN relaxation of the host alone in the perfect supercell, with a search for lower electronic states, in our DFT code (576 atoms): 31 s on one H100.", "r²SCAN relaxation of the defect in the perfect supercell, with a search for lower electronic states, in our DFT code, 9 runs (576 atoms): 35 to 107 s each on one H100.", "HSE06 single point of the defect in the perfect supercell, with a search for lower electronic states, in our DFT code, 3 runs (576 atoms): 64 to 67 s each on one H100.", "HSE06 single point of the host alone in the perfect supercell, with a search for lower electronic states, in our DFT code (576 atoms): 67 s on one H100.", "dielectric-dependent r²SCAN hybrid single point of the defect in the perfect supercell, with a search for lower electronic states, in our DFT code (576 atoms): 93 s on one H100.", "dielectric-dependent r²SCAN hybrid single point of the host alone in the perfect supercell, with a search for lower electronic states, in our DFT code (576 atoms): 93 s on one H100."]}